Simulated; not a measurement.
{"formula": "LiAg2PS4", "space_group": "I-42m", "property": "point defect", "of": {"defect": "Sr on Ag's site"}, "method": {"name": "r²SCAN supercell at one k-point, searched from several starting structures in PBEsol, corrected for its size, and set against HSE06's band edges", "program": "VASP 6.6.1, with our DFT code for the band edges and the permittivity, and pydefect 0.10.1 for the correction"}, "notes": ["Charges from +1 to −1 were calculated, in a supercell of 48 atoms whose images lie 10.4 Å apart. There, at one mean-value k-point, away from Γ, VASP relaxed twelve defect structures with PBEsol, and then, with r²SCAN, the best at each charge that the defect held. A relaxation stops, often at its first step in the second functional, once it is predicted to gain under 4 meV more in the first or 8 meV in the second, and that gain is counted. One that runs out of steps may have up to 50 meV left. The size correction (after Kumagai and Oba) uses a static permittivity of 8.2 to 8.6 by axis.", "Only the nearest neighbours are listed, so longer bonds may be left out.", "The remaining notes are on the crystal's structure and ground state.", "r²SCAN puts Cu's and Ag's filled d levels too high, so such a compound's gap is typically 0.6 to 1.1 eV too narrow, and can close."], "caution": "Some of these results are doubtful; see the notes after them.", "values": {"stable_charges": null, "transition_levels": null, "formation_energy_with_fermi_level_at_valence_band_top_eV": null, "formation_energy_with_fermi_level_in_mid_gap_eV": null}, "structure": {"cell": {"a": 5.605, "c": 10.832}, "sites": [["Li", "2a", 0, 0, 0], ["Ag", "4d", 0, 0.5, 0.25], ["P", "2b", 0, 0, 0.5], ["S", "8i", 0.2147, 0.2147, 0.393]], "relaxed_in": "r²SCAN", "starting_structure": "a calculated one from the Open Quantum Materials Database"}, "ground_state": {"method": "r²SCAN", "program": "our DFT code", "energy_above_hull_meV_per_atom": 22, "magnetic_order": "none"}, "notes_on_the_results": {"notes": ["The band edges are HSE06's, by our DFT code, 2.8 eV apart. Aligned by the mean electrostatic potential, HSE06's valence-band top lies 0.50 eV below r²SCAN's, and its conduction-band bottom 0.26 eV above r²SCAN's, whose gap is 2.01 eV with the supercell's settings. Unless it is said below, a deep level stays put while those edges move, so its depth changes by that edge's shift.", "The defect's levels aren't settled, since at a charge of −1 the whole cell rearranged. Started from the same rearrangement, the perfect supercell gains nothing that matters in PBEsol, so the rearrangement is the defect's own, and reaches too far for this cell.", "The study goes on without counting those runs of the defect, so none of the numbers below is settled. That leaves no calculated state at a charge of −1, though one there may be stable. It may lie far lower, so any formation energy below may be far too high, and any charge beyond those that were calculated is a guess. As the Fermi level rises through the gap, the defect's charge goes from +1 to 0. (+1/0) lies 2.08 eV above the valence-band top and 0.68 eV below the conduction-band bottom: its electron traps itself on and around one P (one with 4 S neighbours). That comes from the closed shell's own orbital, counted from the band edge, which avoids the self-interaction that spreads such a carrier. This level moves with that edge, so HSE06's shift is no part of its depth. In our tests an electron that spreads this far over its neighbours came out up to 1 eV deeper than in HSE06, where that charge often wasn't stable. A missing state could only deepen the donor level.", "At a charge of +1, it has 4 S at 2.84 Å, where Ag had 4 S at 2.53 Å. At a charge of 0 the defect has the trapped electron. 25% of its orbital is on one P, with 46% in all on three S nearby. The P's 4 bonds to S, of 2.05 Å, lengthen by between 0.05 and 0.34 Å.", "Formation energy, not settled: 2.20 eV with the Fermi level in mid-gap (0.81 eV at the valence-band top and 2.90 eV at the conduction-band bottom), under the conditions of growth that favour the defect most, with chemical potentials, counted from the elements at 0 K, of −5.08 eV for Sr and −0.08 eV for Ag, in equilibrium with solid Ag₃PS₄ from the Materials Project, solid Li₂AgPS₄ (structure by analogy), solid Ag₇PS₆ from the Materials Project, solid Li₄P₂S₆ and solid LiSrPS₄ (structure by analogy). These energies put the crystal 22 meV per atom above its competing phases of other formulas, which is within the functional's error, so it is taken as level with them, which narrows the chemical potentials' range or fixes them.", "At a charge of 0 the defect can capture a hole from the valence-band top, which frees 2.08 eV. Its luminescence isn't settled, since its levels aren't, so these numbers are only for information. The atoms then move, by 4.7 amu^½ Å in mass-weighted distance, and give 1.04 eV to phonons, so the emission peaks at 1.05 eV. Of that relaxation, 0.11 eV is the correction for the cell's size, mostly for the ions' polarisation beyond it. The motion and its forces are only those within the cell. By the forces that set off that motion, the phonons' mean energy is 30 meV, and so the Huang–Rhys factor is 34. That makes the band 0.42 eV wide at half its height in the cold, and 0.57 eV at 300 K. The two states' parabolas cross 0.26 eV up, which is the classical barrier to capture without light. Any error in HSE06's gap passes into these energies.", "These further numbers aren't settled. A state at a charge of −1 isn't counted, since the whole cell rearranged. If it is counted, then by r²SCAN's own states, at +1, 0 and −1, without the trapped one, (+1/−1) lies 1.05 eV below the conduction-band bottom."], "on_the_method": {"known_error": "Twenty donors' levels were 0.15 eV from measured ones on average, but the seven deeper than 0.1 eV were 0.4 off and the worst 1.4; formation energies were 0.5 eV off for Schottky and Frenkel pairs, nearly all in halides, and a like calculation of neutral oxygen vacancies was 0.8 eV off."}}, "run_times": {"this_property": ["Our DFT code, r²SCAN single point (8 atoms, 75 k-points): 4 s on 4 vCPUs (AMD EPYC).", "Our DFT code, HSE06 single point with band energies (8 atoms, 75 k-points, bands at 3 k-points): 31 s on 16 vCPUs (AMD EPYC).", "Our DFT code, r²SCAN single point with band energies (8 atoms, 5×5×5 k-mesh, bands at 4 k-points): 5 s on 4 vCPUs (AMD EPYC).", "Our DFT code, r²SCAN DFPT Γ-point phonons, permittivity and Born charges with their ground state (8 atoms, 5×5×5 k-mesh, further k-points of its own for the field's response): 17 s on 16 vCPUs (AMD EPYC).", "pydefect, finite-size charge corrections, 14 runs: 2 to 3 s each on 4 vCPUs (AMD EPYC), summing to 32 s.", "Its runs, timed or not, include those on the perfect crystal, and any on an element, but not those behind its hull of competing phases."]}}